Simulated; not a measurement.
{"material": "amorphous SiO₂/largely crystalline HfO₂ with an oxide layer of 75% Cs and 25% Pb", "family": "dipole layers between amorphous silica and largely crystalline hafnia", "design": {"dopant": "Cs", "codopant": "Pb", "share": 25}, "added_cations_1e14_per_cm2": {"Cs": 5.44, "Pb": 1.81}, "method": "Learned potentials made this structure. NEP89 quenched the two films, and PET-MAD relaxed them, and then, with every mass set to 25 u, melted the middle of the stack at 5000 K, held it at 3200 K for 4.5 ps, cooled it to 1400 K in 9 ps and then to 100 K, and relaxed it. r²SCAN at 500 eV (PAW, Γ point, dipole correction) then relaxed it for up to 12 steps, towards 0.12 eV/Å. Atoms tagged 0 stayed where the potentials put them, and those tagged 2 moved as one body. The undoped stacks' and crystalline oxides' values were calculated beforehand in the DFT code, with the same PAW files. A threshold shift is the vacuum step of a blank, which is the same stack with a layer of HfO₂, less this stack's.", "check_against_measurements": "This method missed its check: for six elements, differences between mean shifts were 0.32 V off, where 0.25 was allowed and predicting no change gives 0.44. That supports a large change's direction, and not its size. The other quantities are unchecked. No measured shift was compared for Cs. No measured shift was compared for Pb.", "limits": "There is no silicon channel, gate metal or fixed charge, and the layer was put at the interface by hand. The potentials have no explicit long-range electrostatics. PET-MAD's energies favour large dipoles more than r²SCAN's do, so it probably exaggerates differences between layers. The slab's free faces can set its gap. The melt's height is fixed by an assumed volume for each oxide, which the added thickness mostly repeats.", "note": "This is one small glass. Its step scatters from glass to glass by 0.6 to 1.2 V, depending on the layer, so only the mean of many is a prediction. A state's shares are as the DFT code divides it among the atoms, and another division would give other shares.", "zero_of_the_shifts": "The blank only adds HfO₂ to HfO₂, which should shift nothing, yet its vacuum step lies 0.26 ± 0.05 V from that of the stack with no layer, for an unknown cause. So the zero of these shifts is unsure by about that much, and those from the blank were mostly more negative than the measured ones.", "threshold_shift_of_all_cells_V": {"mean": -2.036, "standard_error": 0.105, "cells": 127, "mean_from_the_stack_with_no_layer": -1.767}, "r2SCAN": {"vacuum_step_hafnia_less_silica_eV": 1.639, "slab_gap_eV": 2.212, "highest_filled_state_shares": {"Si": 0.0, "O": 0.9, "Hf": 0.04, "Cs": 0.0, "Pb": 0.06}, "lowest_empty_state_shares": {"Si": 0.25, "O": 0.63, "Hf": 0.0, "Cs": 0.11, "Pb": 0.0}, "threshold_shift_V": -3.944, "largest_force_left_eV_per_angstrom": 0.085, "dopants": {"Cs": {"effective_coordination_number": 5.3, "oxygen_bond_angstrom": 3.039, "share_of_its_oxygens_on_Si": 0.58, "share_of_its_oxygens_on_Hf": 0.58}, "Pb": {"effective_coordination_number": 3.79, "oxygen_bond_angstrom": 2.397, "share_of_its_oxygens_on_Si": 0.11, "share_of_its_oxygens_on_Hf": 1.0}}, "Si_O_Si_bridges": 45, "oxygens_on_one_Si": 6, "O_O_bonds": 0}, "structure_from_the_learned_potentials": {"cell_angstrom": [10.5, 10.5, 30.0], "elements": "Si O Si Si Si O O Si O O Si O O O O O Si O Si O O O O Si O Si Si O O O O Si O O O Si Si Si O O O Si Si Si Si O Si O O O O O O Si O O Si O O O O O O O O O Si O O Si O O Hf Hf O O O O Hf O Hf O O O O O O O Hf O O O O Hf Hf O O O Hf Hf O O Hf Hf O O O Hf O O O O O O O Hf Hf O Hf O O O O O O O O Hf O Hf O Hf Hf O O Hf O Hf O Hf O Hf Hf O O O Cs Cs Pb O O Cs Cs Pb Cs Cs O", "tags": "0001010000011000011101010110001101000011101101101010110000110100111010112122212111221112112122221221222122112211222122111122111212112112212211111111111111111", "positions_angstrom": [[4.517, 4.554, 6.057], [3.075, 4.313, 6.75], [4.161, 9.939, 6.074], [6.268, 8.086, 12.775], [8.043, 7.101, 6.14], [4.241, 0.214, 10.096], [4.951, 3.144, 5.4], [3.866, 0.668, 8.555], [1.1, 3.578, 8.417], [8.564, 9.489, 8.505], [5.426, 1.963, 6.417], [8.269, 10.39, 11.074], [4.184, 3.676, 15.632], [9.339, 2.092, 8.145], [1.422, 2.11, 6.31], [8.844, 5.83, 5.543], [1.598, 0.598, 6.89], [5.361, 9.285, 12.042], [1.48, 2.269, 12.684], [9.108, 7.877, 10.414], [9.036, 8.365, 6.202], [3.922, 5.176, 10.789], [6.899, 2.22, 6.983], [9.313, 7.552, 11.96], [2.257, 0.732, 8.369], [4.868, 6.488, 10.684], [9.081, 9.524, 10.055], [7.51, 6.721, 7.637], [4.508, 1.939, 7.771], [8.569, 0.456, 6.248], [5.076, 2.614, 13.318], [0.941, 9.792, 11.659], [5.689, 4.797, 7.164], [0.204, 3.386, 12.761], [2.621, 10.382, 5.855], [6.006, 6.187, 7.936], [9.541, 4.578, 6.259], [8.461, 1.982, 6.764], [4.088, 7.874, 10.313], [5.903, 6.087, 9.532], [0.242, 9.878, 10.215], [9.264, 9.726, 7.038], [2.813, 4.486, 11.719], [3.869, 3.25, 14.094], [1.624, 3.633, 6.864], [0.086, 8.562, 12.487], [6.074, 8.053, 15.99], [5.227, 0.574, 5.602], [5.666, 6.717, 12.092], [0.638, 4.596, 5.999], [9.578, 5.91, 12.187], [5.017, 7.252, 7.215], [3.384, 6.078, 17.215], [4.066, 9.355, 11.015], [9.304, 4.631, 7.892], [4.519, 5.859, 5.066], [5.155, 7.275, 5.589], [0.322, 10.137, 7.083], [5.927, 8.234, 14.326], [2.404, 2.331, 14.021], [6.736, 7.377, 5.205], [1.735, 3.364, 19.239], [4.384, 8.617, 5.167], [4.37, 9.854, 7.714], [7.916, 7.943, 12.748], [9.805, 3.831, 10.362], [10.46, 4.615, 11.65], [8.979, 3.137, 5.742], [0.88, 0.766, 12.437], [10.008, 3.449, 8.777], [1.42, 5.283, 11.404], [3.259, 4.623, 13.276], [3.585, 2.828, 23.414], [1.971, 9.594, 20.979], [8.828, 1.417, 22.929], [3.587, 1.456, 24.888], [1.838, 3.946, 23.112], [6.794, 8.239, 21.289], [0.086, 2.831, 23.409], [2.931, 0.811, 17.85], [1.135, 10.162, 17.873], [1.978, 8.822, 16.627], [5.333, 1.417, 22.928], [3.583, 6.715, 24.859], [9.768, 9.341, 18.049], [0.018, 3.073, 21.294], [3.763, 0.303, 20.625], [1.84, 9.202, 23.1], [5.329, 6.279, 20.617], [4.92, 7.822, 19.313], [7.085, 4.276, 24.933], [9.029, 3.755, 19.023], [3.582, 4.273, 24.934], [0.088, 8.086, 23.38], [5.333, 5.424, 24.498], [8.834, 3.943, 23.117], [7.398, 5.819, 20.599], [3.591, 9.512, 24.918], [8.838, 0.161, 24.506], [7.942, 10.247, 18.048], [5.333, 3.944, 23.122], [0.087, 4.276, 24.927], [7.088, 8.082, 23.384], [7.15, 2.729, 18.867], [0.084, 6.716, 24.852], [5.331, 6.671, 22.906], [8.564, 1.199, 19.376], [1.834, 4.576, 20.946], [5.342, 9.2, 23.103], [1.837, 6.675, 22.902], [2.061, 8.733, 19.174], [7.39, 8.816, 16.506], [7.082, 1.458, 24.89], [0.089, 9.513, 24.918], [0.087, 1.457, 24.879], [8.805, 4.5, 20.959], [3.589, 8.083, 23.382], [7.082, 6.716, 24.861], [5.147, 4.877, 17.196], [6.917, 3.958, 17.209], [0.032, 5.614, 20.586], [6.083, 6.445, 16.245], [8.829, 6.672, 22.903], [7.092, 9.512, 24.923], [5.389, 5.027, 19.095], [3.306, 3.027, 21.29], [3.611, 8.385, 21.373], [1.837, 5.424, 24.491], [7.273, 3.096, 20.93], [7.082, 2.829, 23.415], [1.185, 0.645, 19.886], [3.382, 7.912, 17.836], [8.835, 5.423, 24.493], [3.402, 5.691, 20.739], [6.288, 10.162, 19.122], [5.34, 0.161, 24.507], [1.841, 1.419, 22.927], [10.363, 2.157, 19.381], [8.838, 9.201, 23.101], [1.841, 0.162, 24.504], [5.037, 2.401, 18.584], [3.315, 1.958, 19.589], [5.298, 9.406, 20.651], [0.273, 8.588, 21.346], [2.556, 9.436, 11.687], [7.326, 1.315, 17.069], [1.318, 3.901, 16.467], [2.767, 7.492, 14.26], [9.062, 7.738, 20.315], [4.736, 8.75, 16.566], [2.421, 2.897, 11.472], [8.745, 0.07, 14.365], [7.395, 3.883, 14.416], [4.855, 1.001, 16.698], [8.914, 6.207, 17.266], [6.542, 2.157, 10.658], [0.197, 1.454, 17.516]]}, "structure_after_r2SCAN": {"cell_angstrom": [10.5, 10.5, 30.0], "elements": "Si O Si Si Si O O Si O O Si O O O O O Si O Si O O O O Si O Si Si O O O O Si O O O Si Si Si O O O Si Si Si Si O Si O O O O O O Si O O Si O O O O O O O O O Si O O Si O O Hf Hf O O O O Hf O Hf O O O O O O O Hf O O O O Hf Hf O O O Hf Hf O O Hf Hf O O O Hf O O O O O O O Hf Hf O Hf O O O O O O O O Hf O Hf O Hf Hf O O Hf O Hf O Hf O Hf Hf O O O Cs Cs Pb O O Cs Cs Pb Cs Cs O", "tags": "0001010000011000011101010110001101000011101101101010110000110100111010112122212111221112112122221221222122112211222122111122111212112112212211111111111111111", "positions_angstrom": [[4.517, 4.554, 6.057], [3.075, 4.313, 6.75], [4.161, 9.939, 6.074], [6.077, 8.036, 12.809], [8.043, 7.101, 6.14], [4.182, 0.199, 10.093], [4.951, 3.144, 5.4], [3.866, 0.668, 8.555], [1.1, 3.578, 8.417], [8.564, 9.489, 8.505], [5.426, 1.963, 6.417], [8.203, 10.405, 11.044], [3.683, 3.615, 15.652], [9.339, 2.092, 8.145], [1.422, 2.11, 6.31], [8.844, 5.83, 5.543], [1.598, 0.598, 6.89], [5.231, 9.258, 12.036], [1.29, 2.245, 12.597], [8.919, 7.863, 10.424], [9.036, 8.365, 6.202], [3.766, 5.172, 10.729], [6.899, 2.22, 6.983], [9.126, 7.539, 11.971], [2.257, 0.732, 8.369], [4.736, 6.471, 10.652], [9.005, 9.497, 10.066], [7.51, 6.721, 7.637], [4.508, 1.939, 7.771], [8.569, 0.456, 6.248], [4.86, 2.591, 13.413], [0.813, 9.747, 11.642], [5.689, 4.797, 7.164], [0.039, 3.376, 12.712], [2.621, 10.382, 5.855], [6.006, 6.187, 7.936], [9.541, 4.578, 6.259], [8.461, 1.982, 6.764], [3.984, 7.87, 10.261], [5.808, 6.078, 9.514], [0.162, 9.782, 10.175], [9.264, 9.726, 7.038], [2.65, 4.471, 11.661], [3.597, 3.219, 14.095], [1.624, 3.633, 6.864], [-0.071, 8.534, 12.462], [5.497, 7.995, 15.996], [5.227, 0.574, 5.602], [5.513, 6.689, 12.058], [0.638, 4.596, 5.999], [9.422, 5.905, 12.176], [5.017, 7.252, 7.215], [2.703, 6.106, 17.059], [3.952, 9.332, 11.01], [9.304, 4.631, 7.892], [4.519, 5.859, 5.066], [5.155, 7.275, 5.589], [0.322, 10.137, 7.083], [5.632, 8.15, 14.323], [2.181, 2.267, 13.937], [6.736, 7.377, 5.205], [0.96, 3.369, 19.185], [4.384, 8.617, 5.167], [4.37, 9.854, 7.714], [7.736, 7.917, 12.78], [9.722, 3.832, 10.328], [10.318, 4.627, 11.643], [8.979, 3.137, 5.742], [0.71, 0.74, 12.344], [10.008, 3.449, 8.777], [1.269, 5.296, 11.364], [3.065, 4.584, 13.217], [2.759, 2.7, 23.354], [1.162, 9.512, 20.926], [8.002, 1.289, 22.869], [2.761, 1.327, 24.828], [1.012, 3.818, 23.052], [5.929, 8.101, 21.23], [-0.74, 2.703, 23.349], [2.179, 0.882, 17.75], [0.446, 10.172, 17.824], [1.298, 8.882, 16.5], [4.508, 1.289, 22.868], [2.757, 6.587, 24.799], [9.089, 9.352, 17.896], [-0.77, 3.017, 21.238], [2.94, 0.251, 20.541], [1.014, 9.074, 23.04], [4.523, 6.293, 20.571], [4.135, 7.864, 19.239], [6.26, 4.148, 24.873], [8.24, 3.681, 19.031], [2.756, 4.145, 24.874], [-0.737, 7.958, 23.32], [4.508, 5.296, 24.438], [8.008, 3.815, 23.057], [6.609, 5.739, 20.506], [2.765, 9.384, 24.858], [8.012, 0.033, 24.446], [7.242, 10.185, 18.13], [4.507, 3.815, 23.062], [-0.738, 4.148, 24.867], [6.262, 7.954, 23.324], [6.397, 2.609, 18.941], [-0.741, 6.587, 24.792], [4.505, 6.542, 22.846], [7.885, 1.129, 19.405], [1.041, 4.566, 20.946], [4.517, 9.072, 23.043], [1.012, 6.547, 22.842], [1.333, 8.714, 19.074], [6.753, 8.735, 16.635], [6.257, 1.33, 24.83], [-0.736, 9.385, 24.858], [-0.739, 1.329, 24.819], [8.017, 4.446, 20.965], [2.764, 7.955, 23.322], [6.257, 6.588, 24.801], [4.51, 4.882, 17.17], [6.217, 3.89, 17.296], [-0.802, 5.581, 20.534], [5.49, 6.397, 16.24], [8.004, 6.544, 22.843], [6.266, 9.384, 24.864], [4.537, 5.04, 19.058], [2.496, 2.992, 21.24], [2.808, 8.323, 21.308], [1.011, 5.296, 24.431], [6.466, 3.019, 20.929], [6.257, 2.701, 23.355], [0.419, 0.603, 19.813], [2.685, 7.915, 17.742], [8.009, 5.295, 24.433], [2.596, 5.671, 20.691], [5.559, 10.207, 19.207], [4.514, 0.033, 24.447], [1.015, 1.291, 22.867], [9.648, 2.164, 19.32], [8.012, 9.072, 23.041], [1.015, 0.033, 24.444], [4.296, 2.346, 18.596], [2.542, 1.945, 19.562], [4.49, 9.409, 20.678], [-0.54, 8.5, 21.259], [2.434, 9.415, 11.653], [6.626, 1.202, 17.091], [0.81, 3.772, 16.369], [2.368, 7.395, 14.256], [8.192, 7.66, 20.297], [4.088, 8.672, 16.412], [2.234, 2.89, 11.388], [8.911, -0.519, 14.903], [7.273, 2.971, 14.997], [4.146, 0.97, 16.7], [8.321, 6.055, 17.299], [6.483, 2.12, 11.07], [-0.537, 1.462, 17.409]]}, "run_times": ["melt and quench of 2 cells with the learned potential PET-MAD, 64 runs (157 atoms): 2,016 to 4,639 s each on 4 vCPUs (AMD EPYC, Intel Xeon).", "r²SCAN relaxation, 127 runs (157 atoms): 111 to 1,214 s each on 16 vCPUs (AMD EPYC, Intel Xeon).", "HSE06 single point, 4 runs (157 atoms): 427 to 659 s each on 16 vCPUs (AMD EPYC)."]}